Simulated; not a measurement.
{"material": "amorphous Sb₁₅Ge₁₁Te₇₄", "family": "selector and phase-change alloys", "design": {"base": "Te", "second": "Sb", "second_percent": 15, "third": "Ge", "third_percent": 11, "fourth": null, "fourth_percent": 0}, "nominal_atomic_percent": {"Ge": 11.0, "Sb": 15.0, "Te": 74.0}, "method": "One cell of this glass, which learned potentials quenched from the melt and DFT then relaxed. One cell's values scatter about the glass's. The melts were cooled under a load, which was chosen to bring six trial glasses near their measured densities. So fast a quench leaves more disorder than a real glass has, and the composition may really crystallise or unmix. VASP then calculated the cells in r²SCAN+rVV10 at one k-point, without spin. A cell counts as relaxed if no force is over 0.15 eV/Å. A learned potential proposes how the ions follow a strain or a field, and directions in which it slides are pinned. That can leave one cell's modulus a fifth too high. The moduli are Voigt's averages, an upper bound. Neighbours are counted within 0.4 Å of the sum of their covalent radii but not across four-membered rings, and their means are over the atoms. The mean bond length averages each kind of bond's median. The formation energy is from the elements' crystals and molecules, whose runs had their own cutoff and k-meshes, with no correction. The electrons' responses are plain r²SCAN's. The spectrum is of independent electrons on a finer mesh, with the empty bands raised by HSE06's shift. Tauc's line is fitted where α is 100,000 to 400,000 per cm. The index is at 1550 nm, from that spectrum alone. The index leaves out the defects' absorption, below the Tauc gap or under 0.25 eV in r²SCAN. A nearly gapless cell's index can be a fifth from the others'.", "check_against_measurements": {"summary": "Against measurements on chalcogenide films and glasses, this method's mean error, and its root-mean-square error in a change, were: density 3% low and 4% (32 cases, and 1 with no value); Young's modulus 14% low and 20% (32 cases); index 7% high and 11% (18 cases); dielectric constant κ 4% high and 24% (8 cases, and 2 with no value); Tauc gap 22% low and 29% (27 cases). Over amorphous materials of all sorts, they were 1% high and 2% for 50 bond lengths, and 1% high and 13% for 53 coordination numbers. Between like materials the Tauc gap did no better than predicting no change. There were too few cases to judge dielectric constant κ. No formation energy or thermal conductivity was compared.", "properties": {"density": {"bar": "met", "least_change_taken_as_resolved": "10%"}, "Young's modulus": {"bar": "missed, with an error in a change of 20%, against a bar of 13% and 44% for predicting no change", "least_change_taken_as_resolved": "22%"}, "refractive index": {"bar": "missed, with an error in a change of 11%, against a bar of 3.5% and 22% for predicting no change", "least_change_taken_as_resolved": "13%"}, "mean bond length": {"bar": "missed, with an error in a change of 2.7% among films, against a bar of 2% and 22% for predicting no change", "least_change_taken_as_resolved": "4%"}, "mean coordination number": {"bar": "missed, with an error in a change of 13% (15% among films), against a bar of 10% and 69% for predicting no change", "least_change_taken_as_resolved": "17%"}}, "failed": {"Tauc gap, between like materials": "an error in a change of 29%, against a bar of 9% and 24% for predicting no change"}}, "atoms_in_the_cell": {"Ge": 11, "Sb": 14, "Te": 72}, "density_g_per_cm3": 5.726, "youngs_modulus_gpa": 21.389, "mean_coordination": 2.598, "mean_bond_length_angstrom": 2.832, "formation_energy_ev_per_atom": 0.046, "bulk_modulus_gpa": 17.103, "shear_modulus_gpa": 8.28, "failures": [], "structure_from_the_learned_potential": {"cubic_cell_side_angstrom": 14.852, "positions_angstrom": {"Ge": [[13.688, 13.645, 1.554], [1.862, 11.463, 4.263], [1.719, 2.514, 11.939], [10.223, 5.171, 1.788], [2.367, 6.498, 11.347], [14.152, 5.159, 8.96], [3.551, 3.618, 0.474], [5.463, 3.392, 3.9], [0.603, 14.564, 9.595], [2.404, 7.268, 7.099], [8.52, 3.995, 13.394]], "Sb": [[6.792, 0.208, 5.275], [12.62, 12.16, 5.533], [5.695, 5.106, 11.521], [7.151, 13.009, 12.725], [10.697, 14.852, 11.8], [5.616, 12.017, 1.547], [2.623, 0.62, 3.224], [2.92, 12.509, 12.825], [8.611, 13.096, 8.575], [9.83, 6.677, 10.484], [4.808, 13.873, 8.935], [13.22, 9.961, 1.099], [10.344, 11.903, 14.414], [13.599, 5.445, 2.596]], "Te": [[8.513, 3.367, 1.061], [11.036, 0.464, 3.867], [14.122, 9.776, 5.17], [5.049, 1.72, 1.854], [12.224, 5.295, 0.137], [1.538, 14.449, 0.618], [9.554, 8.525, 5.788], [4.37, 5.71, 7.752], [3.028, 9.026, 3.625], [9.619, 2.917, 9.425], [6.282, 12.217, 7.147], [4.049, 13.176, 4.015], [7.565, 10.751, 14.54], [3.664, 2.67, 5.684], [4.992, 8.701, 12.9], [4.242, 6.054, 13.826], [11.757, 3.441, 7.702], [2.888, 0.275, 11.172], [10.974, 8.899, 14.527], [13.323, 0.975, 5.75], [5.075, 14.197, 14.277], [3.273, 10.083, 14.697], [0.058, 4.328, 6.492], [14.137, 2.292, 10.924], [11.243, 4.59, 4.08], [7.877, 2.795, 4.583], [0.906, 6.63, 5.093], [13.606, 6.884, 12.007], [6.479, 2.577, 12.689], [0.693, 11.355, 11.154], [7.277, 8.174, 7.601], [8.056, 6.54, 12.889], [2.468, 4.559, 2.714], [3.764, 9.361, 6.284], [5.16, 5.913, 3.38], [0.812, 7.464, 9.186], [1.935, 10.705, 8.768], [10.743, 10.56, 7.353], [1.219, 11.689, 1.638], [4.996, 11.587, 11.087], [4.48, 7.646, 10.023], [11.658, 11.954, 2.49], [1.207, 6.707, 0.807], [14.585, 2.699, 2.645], [8.108, 5.354, 8.579], [12.151, 8.421, 3.719], [2.189, 13.277, 7.61], [13.405, 12.596, 8.414], [8.992, 7.502, 2.036], [11.81, 14.767, 8.82], [11.916, 9.09, 11.683], [9.304, 0.12, 6.571], [13.404, 0.27, 12.783], [14.759, 13.948, 4.285], [8.625, 11.266, 4.083], [12.796, 9.173, 8.703], [9.367, 14.723, 14.38], [2.996, 4.038, 10.187], [0.94, 1.452, 7.474], [10.76, 3.519, 12.037], [13.39, 12.161, 13.933], [0.59, 8.457, 13.505], [5.472, 1.666, 7.657], [6.178, 9.936, 3.644], [12.327, 1.309, 1.512], [10.242, 12.003, 11.499], [1.19, 2.565, 14.543], [7.83, 13.614, 2.672], [7.389, 0.205, 10.201], [11.949, 6.433, 7.981], [8.444, 9.112, 9.922], [7.885, 6.266, 4.274]]}}, "structure_relaxed_by_dft": {"cubic_cell_side_angstrom": 15.023, "positions_angstrom": {"Ge": [[14.192, 13.521, 1.583], [1.932, 11.67, 4.175], [1.64, 2.399, 12.085], [10.332, 5.415, 1.836], [2.386, 6.418, 11.337], [13.992, 5.315, 8.754], [3.512, 3.679, 0.431], [5.567, 3.398, 3.93], [0.813, 14.614, 9.306], [2.562, 7.217, 7.056], [8.605, 3.91, 13.61]], "Sb": [[6.861, 0.234, 5.666], [12.805, 12.49, 5.261], [5.813, 4.957, 11.609], [7.329, 13.129, 12.8], [10.709, 0.156, 12.089], [5.664, 12.063, 1.29], [2.769, 0.602, 3.195], [3.101, 12.331, 12.975], [8.811, 13.443, 8.85], [9.945, 6.707, 10.354], [4.87, 13.927, 9.291], [13.858, 9.804, 0.452], [10.499, 11.84, 14.655], [13.811, 5.38, 2.601]], "Te": [[8.678, 3.516, 1.151], [11.233, 0.234, 4.045], [14.362, 10.026, 5.544], [5.065, 1.784, 1.788], [12.375, 5.492, 0.207], [1.575, 14.54, 0.574], [9.4, 9.053, 5.983], [4.457, 5.585, 7.763], [3.127, 9.242, 3.731], [9.65, 3.227, 9.455], [6.475, 12.491, 7.416], [4.203, 13.296, 3.917], [7.706, 10.786, 14.633], [3.675, 2.609, 5.663], [5.318, 8.61, 12.883], [4.394, 6.044, 13.857], [11.742, 3.745, 7.63], [2.486, 15.02, 11.344], [11.214, 9.014, 14.656], [13.438, 1.058, 6.101], [5.026, 14.262, 14.164], [3.605, 9.947, 14.666], [14.866, 4.58, 6.244], [14.201, 2.244, 11.092], [11.378, 4.82, 4.111], [7.952, 2.789, 4.669], [0.984, 6.824, 5.028], [13.629, 6.973, 11.942], [6.495, 2.502, 13.06], [0.661, 11.204, 11.108], [7.238, 8.473, 7.893], [8.25, 6.401, 12.851], [2.492, 4.58, 2.717], [3.926, 9.383, 6.375], [5.246, 5.956, 3.464], [0.925, 7.467, 9.109], [1.796, 10.52, 8.653], [10.779, 10.892, 7.532], [1.402, 11.671, 1.534], [5.045, 11.55, 11.033], [4.587, 7.455, 10.068], [12.013, 11.328, 2.766], [1.254, 6.427, 0.749], [14.722, 2.629, 2.71], [8.052, 5.605, 8.563], [12.303, 8.793, 4.06], [2.438, 13.146, 7.736], [13.755, 13.162, 10.039], [9.09, 7.729, 2.158], [11.678, 0.257, 9.411], [12.033, 9.213, 11.506], [9.406, 0.328, 6.868], [13.262, 0.871, 13.347], [0.067, 14.142, 4.75], [8.529, 12.209, 3.996], [12.929, 9.471, 8.659], [9.025, 14.782, 14.718], [3.042, 3.886, 10.369], [0.667, 1.745, 7.815], [10.787, 3.238, 12.205], [13.663, 12.318, 14.103], [0.531, 8.283, 13.51], [5.453, 1.717, 7.687], [6.465, 10.385, 3.582], [12.504, 1.177, 1.721], [10.363, 12.171, 11.823], [1.19, 2.458, 14.737], [7.618, 14.173, 2.234], [7.501, 0.331, 10.517], [11.943, 6.821, 7.777], [8.602, 9.233, 10.142], [7.905, 6.555, 4.392]]}}, "run_times": ["melt and quench on a learned NEP in LAMMPS, and an anneal on PET-MAD-S 1.6, 6 runs (97 to 103 atoms): 865 to 1,026 s each on 4 vCPUs (AMD EPYC).", "r²SCAN+rVV10 relaxation in VASP, 6 runs (97 to 103 atoms): 1,505 to 3,213 s each on 16 vCPUs (AMD EPYC, Intel Xeon).", "a step, with no result, 4 runs: 126 to 4,663 s each on 16 vCPUs (AMD EPYC, Intel Xeon).", "r²SCAN+rVV10 elastic constants in VASP, 6 runs (97 to 103 atoms): 1,128 to 1,558 s each on 16 vCPUs (AMD EPYC, Intel Xeon).", "HSE06 levels in VASP, 4 runs (97 to 103 atoms): 234 to 322 s each on 16 vCPUs (AMD EPYC, Intel Xeon).", "r²SCAN optical spectrum in VASP, 4 runs (97 to 103 atoms): 509 to 786 s each on 16 vCPUs (AMD EPYC, Intel Xeon)."]}